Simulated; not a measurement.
{"formula": "TaNbTe4", "space_group": "P-6m2", "property": "optical response and colour of a metal", "method": {"name": "r²SCAN+rVV10", "program": "dft", "known_error": "In our tests on 21 metals, its reflectance near 633 nm missed the measured one by 4 percentage points in the median, but by 19 to 28 in copper, TiN and AuAl₂, and in an earlier test by 38 in VN."}, "notes": ["The spectrum is that of independent particles, without local fields or spin–orbit coupling. The free electrons' damping isn't calculated, but taken as 0.1 eV. The transitions between bands are smeared by 0.1 eV, and their lifetimes, which would smooth peaks and dips, are left out.", "A reflectance is a flat surface's at normal incidence, and the colour is that of its mirror reflection in daylight. They and ε are means over polarisations. The film is free-standing and has that mean ε, and the sunlight is AM1.5G. The sphere is far smaller than the wavelength, and a value for a range is a mean over photon energy.", "These are the figures of the magnetic order that is given, and can change much with that order. The plasma energy and colour can be far off if the moments are false. Local fields would change ε most for light polarised perpendicular to its layers.", "The lowest plasmon is taken as the first energy at which ε₁ rises through zero with an ε₂ under 2, or under 5 if that zero is sharp. The strongest peak of energy loss can lie far higher.", "The remaining notes are on the crystal's structure and ground state.", "r²SCAN+rVV10 can give a metal moments that are too large, or that the real one lacks, and can choose the wrong order."], "caution": "The crystal's structure or ground state is in some doubt; see the notes after the results.", "values": {"unscreened_plasma_energy_of_free_electrons_eV": 1.73, "least_unscreened_plasma_energy_over_polarisations_eV": 0.84, "polarisation_of_plasmon_and_onset": "across c", "lowest_plasmon_eV": 0.47, "interband_onset_eV": null, "width_of_clear_window_above_plasmon_eV": 0.06, "reflectance_percent": {"450 nm": 38, "550 nm": 36, "633 nm": 35, "650 nm": 35}, "permittivity_at_633_nm": {"ε1": 13, "ε2": 6.2}, "interband_ε2": {"0.5 eV": 3.1, "0.75 eV": 9.2, "1 eV": 5.5, "1.25 eV": 5.4, "1.5 eV": 6.0, "2 eV": 6.5, "3 eV": 10, "5 eV": 12}, "colour_CIELAB": {"L*": 67, "a*": 0, "b*": -2, "C*": 2}, "sunlight_absorbed_by_an_opaque_piece_percent": 65, "daylight_through_a_10_nm_film_percent": 41, "width_of_hyperbolic_range_eV": 0.05, "absorption_of_a_small_sphere_in_water_um2_per_um3": {"400 to 700 nm": 6.9, "700 to 1350 nm": 3.2}, "mean_interband_ε2_from_800_to_2500_nm": 6.3}, "structure": {"cell": {"a": 3.693, "c": 14.108}, "sites": [["Ta", "1a", 0, 0, 0], ["Nb", "1d", "1/3", "2/3", 0.5], ["Te", "2g", 0, 0, 0.3704], ["Te", "2h", "1/3", "2/3", 0.1287]], "relaxed_in": "r²SCAN+rVV10", "starting_structure": "a calculated one from the Open Quantum Materials Database"}, "ground_state": {"method": "r²SCAN+rVV10", "program": "dft", "energy_above_hull_meV_per_atom": 16, "magnetic_order": "ferromagnetic", "kind_of_order_is_decided_in_this_method": false}, "notes_on_the_results": {"notes": ["The free electrons' plasma energy is 1.73 eV (2.0 across c and 0.8 along c). The plasmon is given for light polarised across c, where the crystal conducts best. With the transitions between bands, the lowest plasmon lies at 0.47 eV, where that polarisation's ε₁ rises through zero and ε₂, with the free electrons' part, is 4.3. With such a loss a zero counts only if its width is under a fifth of its energy, and this one's width is 0.08 eV, which depends on the assumed damping. By axis, the lowest plasmons are: 0.47 eV across c and none under 8 eV (a zero at 0.30 eV is too damped) along c.", "Up to 8 eV, the mean ε₂ of the transitions between bands has local peaks of 9.8 at 0.7 eV and 17 at 3.8 eV. For light polarised across c, the ε₂ of the transitions between bands is already over 1 at 0.3 eV, the lowest energy that is looked at, so no onset is given. It stays under 1 from the plasmon up to 0.52 eV, which is a clear window of 0.06 eV, less than the transitions are smeared by.", "At 633 nm, depending on the polarisation, it reflects 37% across c and 32% along c, a contrast of 5 points.", "Between 0.5 and 5 eV, a small sphere of it in water absorbs with its most prominent peak at 0.86 eV, where its cross-section for each volume is 3.6 μm² per μm³ and ε is 4.8 + 7.8i for the polarisation that absorbs most. By 5 eV that cross-section has risen further, to 43. The sphere's plasmon needs ε₁ near −3.5 and a small ε₂.", "From 0.36 eV to 0.41 eV the crystal is hyperbolic: ε₁ is negative for one polarisation and positive for another, and in both larger in size than ε₂. The loss matters least at 0.36 eV, where ε is −15 + 11i across c and 6.4 + 4.5i along c. Its lower end is set by the positive ε₁, and just beyond it ε is 5.3 + 5.3i along c. Its upper end is set by the negative ε₁, and just beyond it ε is −5.6 + 6.0i across c.", "The remaining notes are on the crystal's structure and ground state.", "Another structure of this formula, one from the Materials Project in space group P1, lies 8 meV per atom below the crystal.", "The magnetic order is undecided, since the lowest states are too close to rank with confidence."]}, "run_times": {"this_property": ["r²SCAN+rVV10 single point with independent-particle optics (6 atoms, 676 k-points, 102 bands, k·p interpolation between the k-points, spin-polarised): 2.0 min on 4 vCPUs (Intel Xeon)."]}}